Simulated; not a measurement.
{"title": "The resistivity that dilute B adds to RuSi (CsCl type)", "method": "Plane-wave PAW DFT in our DFT code, at 570 eV with a Fermi–Dirac smearing of 0.1 eV. In a small cell of 64 sites, r²SCAN relaxed each defect from one or more shaken starts with no symmetry, and the lowest end was searched for lower electronic and magnetic states in each functional but LAK, which is run without spin, and only where r²SCAN finds no moment. A moment that gains under 0.01 eV is dropped. That form, and up to two within 0.2 eV of it, were then relaxed with their symmetry held in a large cell of 216 sites at the crystal's own lattice, which chose between them. The resistivity is that of a lone defect in the infinite metal, to all orders in the large cell's self-consistent potential (on 3×3×3 k-points), and is averaged over its equivalent sites and orientations. One at.% is one defect for each 100 of the crystal's atoms. PBEsol, RPBE and LAK take the same structure, scaled to their own volume of the crystal. It's the cold, dilute limit, with no phonons, clusters or Kondo effect, and with no spin–orbit coupling unless that is named.", "our tests": "In our r²SCAN tests on about ten symmetric defects in six good metals, a denser mesh or a smearing of 0.04 eV changed the resistivity by at most 2%, and a cell of half the size by at most 4% (or 5% for one very weak scatterer). On 28 impurities' places, about twice as many fresh starts of the same kinds found nothing lower by more than about 0.01 eV, but other kinds of start often did. The functionals' spread is no bound on the error. Every guest between the sites also had a separate search, which began with it in a host atom's place. That found a lower form for about one in twelve, all in compounds, and their records give that form or tell of it. About half of all the guests between the sites also had a wider search in VASP, which led to a form lower than ours for about 4% of them, so some of the rest probably have one too. Where H, B, C, N, O, F, P, S, Cl or Ar stands for a host atom, it was also searched from farther off that site. That found a lower form or pair at about one site in five, as their records say. Other guests had that search only in a few roomy hosts. About 600 of the searched sites also had a wider search in VASP, which led to a still lower form or pair at about 4% of them, so some of the rest probably have one too.", "lab check": "This method passed its lab check on elemental metals. The main method differed from the measured residual resistivities of 67 solutes and vacancies, in 12 elemental metals, by 30% on average, where our limit for passing is 35%. The 6 vacancies were off by a factor of 1.6 on average (5 too high), and the 12 solutes in cobalt by a factor of 1.6 on average (11 too low). The worst was a magnetic solute, too low by a factor of 4.9 in r²SCAN, but within a quarter in three other functionals. The main method differed from 6 less certain values, among them Ru's only two, by a factor of 2.3 on average. We found no measurement for Rh, Ir or a compound.", "host": {"formula": "RuSi", "structure": "CsCl type", "space group": "Pm-3m (221)", "a, b and c in r²SCAN, Å": [2.914, 2.914, 2.914]}, "defects": [{"defect": "B between the sites", "the added resistivity in the dilute limit, in µΩ·cm per at.%, as a mean over directions": {"r²SCAN": 8.06, "PBEsol": 7.66, "RPBE": 7.56, "LAK": 7.96}, "the methods' range, as % of their mean": 6, "that resistivity from the small cell, in r²SCAN": {"relaxed": 10.1}, "the relaxed defect, in r²SCAN": {"nearest atoms' distances from it, Å (and those of their sites in the perfect crystal)": ["2 Si at 1.86 (1.46)", "4 Ru at 2.13 (2.06)"], "largest move of a host atom, Å": 0.4, "swelling of the crystal at a fixed number of sites, Å³, from the stress": 12.4, "Bader charge, e": -1.6, "host atoms' median Bader charges, e": {"Si": 0.77, "Ru": -0.77}}, "search": {"starts": 5, "of which ended in this form": 5}, "doubts": ["Some of these results are doubtful; see the notes after them."], "notes_on_the_results": {"doubts": ["The small cell's value is 25% higher, so the large one's may not have converged.", "In r²SCAN, PBEsol, RPBE and LAK the program warns that the defect's disturbance fills the supercell."]}}, {"defect": "B bound to a vacancy on the Si site", "the added resistivity in the dilute limit, in µΩ·cm per at.%, as a mean over directions": {"r²SCAN": 2.66, "PBEsol": 2.35, "RPBE": 2.36, "LAK": 2.96}, "the methods' range, as % of their mean": 24, "that resistivity from the small cell, in r²SCAN": {"relaxed": 3.06, "with the host's atoms left on their sites": 3.62}, "the relaxed defect, in r²SCAN": {"nearest atoms' distances from it, Å (and those of their sites in the perfect crystal)": ["4 Ru at 2.14 (2.15)", "1 Si at 2.18 (2.09)"], "largest move of a host atom, Å": 0.1, "distance from the site's middle, Å": 0.83, "swelling of the crystal at a fixed number of sites, Å³, from the stress": -2.0, "Bader charge, e": -0.14, "host atoms' median Bader charges, e": {"Si": 0.77, "Ru": -0.77}}, "search": {"starts": 6, "of which ended in this form": 4, "next lowest ends, in r²SCAN": [{"eV higher, in the small cell": 2.55, "nearest atoms": {"Ru": 5}, "shortest distance, Å": 1.88}]}}, {"defect": "B bound to a vacancy on the Ru site", "the added resistivity in the dilute limit, in µΩ·cm per at.%, as a mean over directions": {"r²SCAN": 11.3, "PBEsol": 11.7, "RPBE": 11.9, "LAK": 11.3}, "the methods' range, as % of their mean": 5, "that resistivity from the small cell, in r²SCAN": {"relaxed": 12.3, "with the host's atoms left on their sites": 19.6}, "the relaxed defect, in r²SCAN": {"nearest atoms' distances from it, Å (and those of their sites in the perfect crystal)": ["2 Si at 1.84 (1.46)", "2 Ru at 2.13 (2.07)", "1 Ru at 2.25 (2.21)"], "largest move of a host atom, Å": 0.39, "distance from the site's middle, Å": 1.91, "swelling of the crystal at a fixed number of sites, Å³, from the stress": 5.1, "Bader charge, e": -1.63, "host atoms' median Bader charges, e": {"Si": 0.77, "Ru": -0.77}}, "search": {"starts": 6, "of which ended in this form": 2, "next lowest ends, in r²SCAN": [{"eV higher, in the large cell": 0.19, "nearest atoms": {"Si": 5, "Ru": 3}, "shortest distance, Å": 1.99}, {"eV higher, in the small cell": 0.48, "nearest atoms": {"Si": 5, "Ru": 3}, "shortest distance, Å": 1.99}, {"eV higher, in the small cell": 0.6, "nearest atoms": {"Si": 4}, "shortest distance, Å": 1.89}]}}], "where it sits": {"about": "Each place's energy over the lowest one's, in eV, with any host atom that it replaces returned to the crystal. Vibrations are left out, and this doesn't say how much dissolves. The energies depend on the host's chemical potentials, and are given at the two outer bounds, where one of its own point defects costs nothing. A compound that forms a second phase first can stop an eV or more short of either. A functional is left out if those defects lack it, or if in it they would form by themselves. A place that is lowest at both bounds is lowest at any composition, and otherwise these don't settle it. From the small cell to the large one, the difference between the host's two chemical potentials moves in r²SCAN by about 0.8 eV at the bound that is rich in Ru and 0.3 eV at the bound that is rich in Si, so these energies may not have converged.", "at the bound that is rich in Ru": {"bound to a vacancy on the Si site": {"r²SCAN": 0.0, "PBEsol": 0.0, "RPBE": 0.0}}, "at the bound that is rich in Si": {"between the sites": {"r²SCAN": 0.72, "PBEsol": 0.4, "RPBE": 0.37}, "bound to a vacancy on the Si site": {"r²SCAN": 0.0, "PBEsol": 0.24, "RPBE": 0.25}, "bound to a vacancy on the Ru site": {"PBEsol": 0.0, "RPBE": 0.0}}, "halfway between those": {"bound to a vacancy on the Si site": {"r²SCAN": 0.0, "PBEsol": 0.0, "RPBE": 0.0}, "bound to a vacancy on the Ru site": {"r²SCAN": 0.9, "PBEsol": 1.31, "RPBE": 0.99}}}, "series": ["The resistivity of B between the sites in conductors for wiring", "The resistivity of foreign atoms between the sites of RuSi (CsCl type)", "The resistivity of B in place of an atom in conductors for wiring", "The resistivity of foreign atoms on the Si site of RuSi (CsCl type)", "The resistivity of foreign atoms on the Ru site of RuSi (CsCl type)"], "structures, in r²SCAN": {"crystal": {"primitive vectors, Å": [[2.9138, 0.0, 0.0], [0.0, 2.9138, 0.0], [0.0, 0.0, 2.9138]], "atoms, Å": ["Si 1.4569 1.4569 1.4569", "Ru 0 0 0"], "supercell, in primitive vectors": [[3, 3, 3], [-3, 3, -3], [-3, -3, 3]]}, "B between the sites": {"place in the crystal, Å": [0.0, 1.457, 1.457], "nearest atoms, from there": ["B 0 0 0", "Si -1.86 0 0", "Si 1.86 0 0", "Ru 0 -1.504 -1.504", "Ru 0 -1.504 1.504", "Ru 0 1.504 -1.504", "Ru 0 1.504 1.504", "Si -1.482 0 2.934", "Si -1.482 2.934 0", "Si 1.482 0 2.934", "Si 1.482 0 -2.934", "Si 1.482 2.934 0", "Si 1.482 -2.934 0", "Si -1.482 -2.934 0", "Si -1.482 0 -2.934", "Ru 2.947 -1.474 -1.474", "Ru 2.947 1.474 -1.474", "Ru 2.947 -1.474 1.474", "Ru -2.947 -1.474 -1.474", "Ru -2.947 -1.474 1.474", "Ru -2.947 1.474 -1.474", "Ru -2.947 1.474 1.474", "Ru 2.947 1.474 1.474"]}, "B bound to a vacancy on the Si site": {"place in the crystal, Å": [1.457, 1.457, 1.457], "nearest atoms, from there": ["B 0 0.827 0", "Ru 1.448 1.434 -1.448", "Ru -1.448 1.434 -1.448", "Ru -1.448 1.434 1.448", "Ru 1.448 1.434 1.448", "Ru 1.482 -1.493 -1.482", "Ru 1.482 -1.493 1.482", "Ru -1.482 -1.493 -1.482", "Ru -1.482 -1.493 1.482", "Si 0 -2.841 0", "Si 2.875 -0.041 0", "Si -2.875 -0.041 0", "Si 0 -0.041 2.875", "Si 0 -0.041 -2.875", "Si 0 3.012 0", "Si 2.904 -0.007 2.904", "Si 2.904 -0.007 -2.904", "Si -2.904 -0.007 2.904", "Si -2.904 -0.007 -2.904", "Si 0 -2.915 2.905", "Si 0 -2.915 -2.905", "Si 2.905 -2.915 0", "Si -2.905 -2.915 0", "Si 0 2.914 -2.922", "Si 2.922 2.914 0", "Si -2.922 2.914 0", "Si 0 2.914 2.922"]}, "B bound to a vacancy on the Ru site": {"place in the crystal, Å": [0.0, 0.0, 0.0], "nearest atoms, from there": ["B 1.35 -1.35 0", "Si -1.348 1.348 1.374", "Si -1.348 1.348 -1.374", "Si 1.397 1.398 1.426", "Si 1.397 1.398 -1.426", "Si -1.398 -1.397 -1.426", "Si -1.398 -1.397 1.426", "Si 1.422 -1.422 -1.842", "Si 1.422 -1.422 1.842", "Ru -2.884 -0.015 0", "Ru 0.015 2.884 0", "Ru 2.967 0.036 0", "Ru -0.036 -2.967 0", "Ru -0.03 0.03 2.992", "Ru -0.03 0.03 -2.992", "Ru -2.9 2.9 0", "Ru 2.919 2.92 0", "Ru -2.92 -2.919 0", "Ru 0.001 2.92 -2.922", "Ru -2.92 -0.001 2.922", "Ru 0.001 2.92 2.922", "Ru -2.92 -0.001 -2.922", "Ru 2.941 -2.941 0", "Ru -0.015 -2.929 2.954", "Ru -0.015 -2.929 -2.954", "Ru 2.929 0.015 2.954", "Ru 2.929 0.015 -2.954"]}}, "run_times": ["r²SCAN relaxation of the perfect crystal in our DFT code (2 atoms): 6 s on 8 vCPUs (AMD EPYC).", "r²SCAN relaxations from several starts, without symmetry, in our DFT code, 3 runs (64 to 65 atoms): 1,218 to 2,144 s each on 16 vCPUs (AMD EPYC 9755, Intel Xeon 6975P-C).", "r²SCAN search for lower electronic states in our DFT code, 3 runs (64 to 65 atoms): 343 to 973 s each on 16 vCPUs (AMD EPYC 9755, Intel Xeon 6975P-C).", "PBEsol stresses of the perfect crystal, for its volume, in our DFT code (2 atoms): 8 s on 8 vCPUs (AMD EPYC).", "PBEsol search for lower electronic states in our DFT code, 3 runs (64 to 65 atoms): 79 to 576 s each on 16 vCPUs (AMD EPYC, Intel Xeon 6975P-C).", "RPBE stresses of the perfect crystal, for its volume, in our DFT code (2 atoms): 8 s on 8 vCPUs (AMD EPYC).", "RPBE search for lower electronic states in our DFT code, 3 runs (64 to 65 atoms): 240 to 456 s each on 16 vCPUs (Intel Xeon, Intel Xeon 6975P-C).", "r²SCAN relaxation in our DFT code, 4 runs (216 to 217 atoms): 221 to 839 s each on 16 vCPUs (AMD EPYC 9755, Intel Xeon 6975P-C).", "r²SCAN residual resistivity in our DFT code, 8 runs (64 to 217 atoms): 90 to 943 s each on 16 vCPUs (AMD EPYC 9755, Intel Xeon, Intel Xeon 6975P-C).", "PBEsol residual resistivity in our DFT code, 3 runs (216 to 217 atoms): 220 to 738 s each on 16 vCPUs (AMD EPYC 9755, AMD EPYC 9R45, Intel Xeon).", "RPBE residual resistivity in our DFT code, 3 runs (216 to 217 atoms): 465 to 701 s each on 16 vCPUs (AMD EPYC 9755, Intel Xeon, Intel Xeon 6975P-C).", "LAK stresses of the perfect crystal, for its volume, in our DFT code (2 atoms): 13 s on 8 vCPUs (AMD EPYC).", "LAK residual resistivity in our DFT code, 3 runs (216 to 217 atoms): 278 to 761 s each on 16 vCPUs (AMD EPYC, Intel Xeon, Intel Xeon 6975P-C).", "r²SCAN single point on the perfect supercell in our DFT code, 2 runs (64 to 216 atoms): 9 to 50 s each on 16 vCPUs (AMD EPYC, Intel Xeon).", "PBEsol single point on the perfect supercell in our DFT code (216 atoms): 47 s on 16 vCPUs (Intel Xeon).", "RPBE single point on the perfect supercell in our DFT code (216 atoms): 43 s on 16 vCPUs (Intel Xeon Platinum 8488C).", "r²SCAN stresses of the perfect crystal, for its volume, in our DFT code (2 atoms): 15 s on 8 vCPUs (AMD EPYC)."]}